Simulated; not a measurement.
{"formula": "VRhSi", "space_group": "Pnma", "property": "magnetic ordering temperature, exchange couplings and magnons", "method": {"name": "r²SCAN linear response, with a classical Monte Carlo", "program": "The DFT code and UppASD 6.0.2"}, "notes": ["The spins are turned slightly, with all the electrons free to relax, and the energy is mapped on E = −Σ J e·e over pairs of unit vectors, so a positive J favours parallel spins.", "The model leaves out anisotropy, which can hold a collinear order against a small gain.", "The Curie–Weiss temperature is much rougher than an ordering temperature, and can have the wrong sign where couplings compete.", "A coupling's neighbours are the number of such pairs that an atom of its first site has, on average.", "The remaining notes are on the crystal's structure and ground state.", "r²SCAN can give a metal moments that are too large, or that the real one lacks, and can choose the wrong order.", "r²SCAN's large moments on V made several metals' volumes over 5% too large in our tests."], "caution": "Some of these results are doubtful; see the notes after them.", "structure": {"cell": {"a": 6.027, "b": 3.86, "c": 7.093}, "sites": [["V", "4c", 0.026, 0.25, 0.1862], ["Rh", "4c", 0.1531, 0.25, 0.5604], ["Si", "4c", 0.2613, 0.25, 0.8804]], "relaxed_in": "r²SCAN", "starting_structure": "a calculated one from the Open Quantum Materials Database"}, "values": {"neel_temperature_K": null, "mean_field_temperature_K": null, "curie_weiss_temperature_K": -602, "model_keeps_the_order": false, "magnon_bandwidth_meV": null, "mean_spins_with_what_they_induce_μB": {"V": 2.03}, "chief_couplings": [{"pair": "V–V", "distance_Å": 3.15, "neighbours": 2, "spins": "parallel", "J_meV": 9.4}, {"pair": "V–V", "distance_Å": 3.29, "neighbours": 2, "spins": "opposed", "J_meV": -12.9}, {"pair": "V–V", "distance_Å": 3.86, "neighbours": 2, "spins": "parallel", "J_meV": 0.19}, {"pair": "V–V", "distance_Å": 4.86, "neighbours": 6, "spins": "opposed", "J_meV": -15.3}, {"pair": "V–V", "distance_Å": 4.98, "neighbours": 4, "spins": "parallel", "J_meV": -6.1}, {"pair": "V–V", "distance_Å": 5.23, "neighbours": 4, "spins": "opposed", "J_meV": -12.2}, {"pair": "V–V", "distance_Å": 7.13, "neighbours": 2, "spins": "opposed", "J_meV": 13.8}, {"pair": "V–V", "distance_Å": 7.72, "neighbours": 2, "spins": "parallel", "J_meV": -4.8}]}, "ground_state": {"method": "r²SCAN", "program": "dft", "energy_above_hull_meV_per_atom": 0, "magnetic_order": "antiferromagnetic"}, "notes_on_the_results": {"notes": ["In this calculation it is a metal.", "All of one atom's couplings add up to: V +110 meV. In such a sum each counts as positive where it favours this order. The model fades them out between 12 and 24 Å, and each sum is of the faded ones, though the chief couplings are given whole. In the model, parallel spins lie 133 meV per spin above this order, with the structure held.", "Cooled in UppASD, the model ends in a spiral or canted state, 18 meV per spin below this order. That gain is 24.4% of the cooled state's energy. In that state the V–V pairs at 4.86 Å that are opposed in this order have a mean cosine of −0.71, and the V–V pairs at 4.98 Å that are parallel in this order have a mean cosine of 0.00.", "In a classical Monte Carlo (UppASD) the cooled state orders at 398 K, against 560 K in mean field. Since that state isn't the collinear order that was calculated, neither of its temperatures is given as a value. Couplings from small turns may not hold so far from the calculated order, so they suggest only that turning some spins would lower it.", "The response is on a k-mesh of 512 points, with a smearing of 0.1 eV.", "A metal's distant couplings converge slowly. In our test on 142 metals of up to 16 atoms, by the force theorem, a k-mesh 1.5 times as fine, with the couplings faded out by 36 Å, changed the mean-field temperature by a median 1%. It changed those stiffnesses and magnon speeds that we would give as values by a median 3%, and one in ten by over 14%, and it reversed the order's stability against small turns in 9 of the metals."]}, "run_times": {"this_property": ["r²SCAN single point (12 atoms, 90 k-points, spin-polarised, light settings): 15 s on 4 vCPUs (AMD EPYC).", "r²SCAN single point with exchange couplings (12 atoms, 512 k-points, spin-polarised): 10 min on 16 vCPUs (Intel Xeon).", "UppASD, classical Heisenberg Monte Carlo temperature scan with the model's ground state (4 spins and 2,792 couplings per cell, supercells of some thousands of spins): 6.6 min on 4 vCPUs (AMD EPYC).", "Together these used 3.1 vCPU-hours."]}}